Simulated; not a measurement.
{"formula": "TiNbCu2Sn4", "space_group": "P4mm", "property": "orbital make-up of the electronic states", "method": {"name": "r²SCAN, with Löwdin's projections of the states", "program": "our DFT code", "known_error": "In our tests on 61 crystals, our DFT code and VASP agreed within 0.05 eV on a centre and 1 point on a share nine times in ten, but another choice of orbitals often changes a share by 10 to 60% of itself, and typically moves a centre by 0.1 eV, or by 0.3 for an early metal's d and 0.7 for a metal's p."}, "notes": ["Our DFT code projects the states on free atoms' orbitals, made orthogonal by Löwdin's method, and our own script averages over energy, so counts and shares are approximate.", "A shell's centre is the mean energy of the middle 80% of its filled states, over all its element's atoms, and its marks are the means around their 10% and 90% points. Its count includes its share of the bonds, so a formally empty shell has one too.", "Energies are from the Fermi level, and states are counted down to −12 eV, or −17 for Ti 3d, Nb 4d, Sn 5s and Sn 5p. A shell may have gaps between its marks, so its centre is a mean and needn't be a level. Weight in a distant band can pull a mark far out, and the centre too.", "Densities of states are of both spins, and are converged to about 5%, except beside narrow peaks and in dips. Those at the Fermi level are averaged over about 0.1 eV, so beside a steep edge they take in its tail.", "The rest of the states lies in shells that aren't named, such as most elements' outer s, or in no orbital, as between the atoms. Most metals' empty p shells aren't projected on, so their neighbours' counts and shares take in part of that weight.", "These states are calculated without spin–orbit coupling, which would split Sn 5p.", "The remaining notes are on the crystal's structure and ground state.", "r²SCAN puts grey tin, the reference for Sn, about 0.1 eV per atom too far below white tin, the metal (against the real difference in Mehl et al., arXiv:2010.07168). So a metal's formation energy can be about 0.1 eV too high for each Sn atom, as our fit to measured intermetallics also finds, with a wide scatter. That changes its energy above the hull only where elemental Sn is a competing phase."], "values": {"filled_shells": {"Ti 3d": {"electrons_per_atom": 3.1, "centre_eV": -1.48, "lower_mark_eV": -4.7, "upper_mark_eV": -0.3}, "Nb 4d": {"electrons_per_atom": 4.6, "centre_eV": -2.15, "lower_mark_eV": -5.8, "upper_mark_eV": -0.4}, "Cu 3d": {"electrons_per_atom": 9.7, "centre_eV": -3.33, "lower_mark_eV": -4.2, "upper_mark_eV": -2.3}, "Sn 5s": {"electrons_per_atom": 1.4, "centre_eV": -7.92, "lower_mark_eV": -10.6, "upper_mark_eV": -3.1}, "Sn 5p": {"electrons_per_atom": 2.9, "centre_eV": -3.56, "lower_mark_eV": -7.7, "upper_mark_eV": -1.1}}, "states_at_the_fermi_level_per_eV_per_atom": 0.3, "mean_states_per_eV_per_atom_in_ranges_from_the_fermi_level": {"−1.5 to 0 eV": 0.53, "−0.3 to 0 eV": 0.37, "0 to 0.3 eV": 0.34, "0 to 1.5 eV": 0.62}, "shares_at_the_fermi_level_percent": {"Ti 3d": 38, "Nb 4d": 31, "Sn 5p": 19, "Cu 3d": 5, "Sn 5s": 1, "the rest": 6}, "states_at_the_fermi_level_per_eV_per_atom_of_its_element": {"Ti 3d": 0.93, "Nb 4d": 0.75, "Cu 3d": 0.056, "Sn 5s": 0.008, "Sn 5p": 0.11}}, "structure": {"cell": {"a": 4.047, "c": 9.112}, "sites": [["Ti", "1a", 0, 0, 0], ["Nb", "1b", 0.5, 0.5, 0.4827], ["Cu", "2c", 0.5, 0, 0.7455], ["Sn", "1a", 0, 0, 0.5655], ["Sn", "1b", 0.5, 0.5, 0.9247], ["Sn", "2c", 0.5, 0, 0.2409]], "relaxed_in": "r²SCAN", "starting_structure": "a calculated one from the Open Quantum Materials Database"}, "ground_state": {"method": "r²SCAN", "program": "our DFT code", "energy_above_hull_meV_per_atom": 71, "magnetic_order": "none"}, "notes_on_the_results": {"notes": ["Within 1.5 eV of the Fermi level the density of states, per eV and atom and averaged over about 0.1 eV, is highest (1.31) at +1.35 eV. Within 1.5 eV of the Fermi level it is lowest (0.21) at +0.60 eV."]}, "run_times": {"this_property": ["Our DFT code, r²SCAN single point with density of states (8 atoms, 324 k-points, 2,048-point k-mesh for the density of states): 51 s on 16 vCPUs (Intel Xeon)."]}}